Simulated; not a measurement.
{"formula": "Fe2Pd6Sb", "space_group": "Fmmm", "property": "magnetic ground state among collinear orders", "method": {"name": "r²SCAN", "program": "dft", "known_error": "On metals of V to Ni other than oxides and halides in our tests, it told rightly whether a magnet has a net moment or is an antiferromagnet in 82 of 96, made strong magnets' net moments 14% too large on average, and gave moments to 13 of 22 that have no magnetic order. Its competing phases and elements may have used any of our builds. Put on one zero, their energies agreed within 0.13 meV per atom in nine of ten, but about one magnetic run in fifty ended in another state."}, "notes": ["The moments are spins alone, and a site's is that within a sphere whose radius is about 0.4 of its atom's shortest bond.", "A label such as Pd2 counts that element's sites, in the structure's order.", "The values with spin–orbit coupling rest on a further run, with no atom moved and the spins started along c. All the others leave it out.", "r²SCAN puts the magnetic metals Cr, Fe and Co too low in energy beside many of their compounds, so one that has been made can seem unstable, most of all where that element is among its competing phases.", "Plain r²SCAN's moments in the antiferromagnetic metals that we tested were about right where the measured ones are large, but 1 to 2 μB too high where those are about 2 μB or less. Plain r²SCAN also gives moments, small or large, to many metals that have no magnetic order."], "caution": "Some of these results are doubtful; see the notes after them.", "structure": {"cell": {"a": 4.493, "b": 8.994, "c": 13.531}, "sites": [["Fe", "8i", 0, 0, 0.331], ["Pd", "8h", 0, 0.3422, 0], ["Pd", "16m", 0, 0.1554, 0.1717], ["Sb", "4a", 0, 0, 0]], "relaxed_in": "r²SCAN", "starting_structure": "a calculated one from the Alexandria database"}, "values": {"magnetic_order": "antiferromagnetic", "kind_of_order_is_decided_in_this_method": true, "net_moment_μB_per_formula_unit": 0.0, "site_moments_μB": {"Fe": [3.46, -3.46], "Pd2": [0.22, -0.22]}, "with_spin_orbit": {"sizes_of_spin_moments_μB": {"Fe": 3.46, "Pd": {"from": 0.0, "to": 0.22}}}, "without_it_on_the_same_k_points": {"sizes_of_spin_moments_μB": {"Fe": 3.46, "Pd": {"from": 0.0, "to": 0.22}}}, "list_of_orders": [{"order": "the ground state's order (spins opposed in none of the Fe–Fe pairs at 3.05 Å, all at 4.53 Å and none at 5.10 Å)", "energy_meV_per_magnetic_atom": -21}, {"order": "parallel spins", "energy_meV_per_magnetic_atom": 0}, {"order": "spins opposed in none of the Fe–Fe pairs at 3.05 Å, none at 4.53 Å and all at 5.10 Å", "energy_meV_per_magnetic_atom": 26}, {"order": "spins opposed in all of the Fe–Fe pairs at 3.05 Å, none at 4.53 Å and all at 5.10 Å", "energy_meV_per_magnetic_atom": 37}]}, "ground_state": {"method": "r²SCAN", "program": "dft", "energy_above_hull_meV_per_atom": 47}, "notes_on_the_results": {"notes": ["By their coarse meshes of k-points, the list's energies can be several meV off.", "The crystal's relaxation moved far from the starting structure.", "Spins are parallel out to 4.49 Å, and opposed in all of the Fe–Fe pairs at 4.57 Å and in none at 5.00 Å. The spins form (001) layers 2.2 to 4.6 Å apart, two up and two down.", "This is the lowest state found from 22 collinear starts. The list's distances and energies, per Fe, are from rougher runs with fewer k-points, on one structure from earlier in the search, far from the final one. With the two compared states relaxed and with the full k-points, this state lies 24 meV per Fe below parallel spins. The list leaves out further states, from +94 up."]}}